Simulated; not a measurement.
{"formula": "C15H17ClO", "space_group": "P2_1", "property": "effective masses", "method": {"name": "r²SCAN+rVV10 without spin–orbit coupling or phonons, as the bare bands' conductivity masses, averaged over each edge's carriers at 300 K", "program": "The DFT code and BoltzTraP2 26.3.1"}, "notes": ["A carrier's mass is the harmonic mean over directions.", "The distance to the next band is the least at one k-point, among the states within 0.1 eV of the edge.", "A density-of-states mass gives the effective density of states at 300 K, and can lie under the conductivity mass where a band isn't parabolic.", "Coordinates of k are in the reciprocal axes of the conventional cell.", "The remaining notes are on the crystal's structure and ground state.", "In a crystal of molecules, the gap in r²SCAN+rVV10 was typically 35 to 45% narrower than by G₀W₀ in our tests."], "values": {"electron_mass_mₑ": 6.0, "electron_masses_by_direction_mₑ": {"at 17° from [10−1]": 2.9, "along b": 13, "at 7° from [101]": 14}, "electron_density_of_states_mass_mₑ": 6.7, "effective_density_of_conduction_states_at_300_K_per_cm3": 4.3e+20, "conduction_bottom_at": "zone-boundary point k = (0.5, 0, −0.5)", "distance_to_the_next_conduction_band_eV": 0.0, "hole_mass_mₑ": 14, "hole_masses_by_direction_mₑ": {"at 8° from [10−1]": 6.5, "along b": 32, "along [101]": 39}, "hole_density_of_states_mass_mₑ": 10, "effective_density_of_valence_states_at_300_K_per_cm3": 8.4e+20, "valence_top_at": "zone-boundary point k = (0.5, 0, −0.5)", "distance_to_the_next_valence_band_eV": 0.0}, "structure": {"cell": {"a": 7.318, "b": 9.985, "c": 8.58, "beta": 100.9}, "sites": [["C", "2a", 0.0196, 0.003, 0.2811], ["C", "2a", 0.0313, 0.0877, 0.5617], ["C", "2a", 0.0532, 0.1229, 0.3952], ["C", "2a", 0.1234, 0.6476, 0.2255], ["C", "2a", 0.1436, 0.6222, 0.3826], ["C", "2a", 0.1815, 0.4549, 0.7627], ["C", "2a", 0.2113, 0.773, 0.0041], ["C", "2a", 0.2621, 0.685, 0.1327], ["C", "2a", 0.2669, 0.404, 0.623], ["C", "2a", 0.3201, 0.6351, 0.5033], ["C", "2a", 0.3362, 0.8097, 0.9086], ["C", "2a", 0.4038, 0.5, 0.5669], ["C", "2a", 0.4338, 0.163, 0.9377], ["C", "2a", 0.4421, 0.631, 0.16], ["C", "2a", 0.4871, 0.2531, 0.0609], ["H", "2a", -0.0185, 0.6443, 0.1589], ["H", "2a", 0.035, 0.707, 0.6534], ["H", "2a", 0.0688, 0.0316, 0.1728], ["H", "2a", 0.1087, 0.9204, 0.3345], ["H", "2a", 0.0714, 0.814, 0.9792], ["H", "2a", 0.1984, 0.1532, 0.4063], ["H", "2a", 0.1556, 0.378, 0.523], ["H", "2a", 0.1846, 0.3741, 0.8493], ["H", "2a", 0.2688, 0.5345, 0.8255], ["H", "2a", 0.2912, 0.6943, 0.6033], ["H", "2a", 0.2974, 0.1174, 0.9172], ["H", "2a", 0.2955, 0.8793, 0.8115], ["H", "2a", 0.3408, 0.3103, 0.6574], ["H", "2a", 0.4236, 0.6918, 0.4539], ["H", "2a", 0.4643, 0.4505, 0.4746], ["H", "2a", 0.4852, 0.5601, 0.2551], ["H", "2a", 0.4805, 0.0199, 0.3343], ["O", "2a", 0.1607, 0.032, 0.6498], ["Cl", "2a", 0.3287, 0.2941, 0.1809]], "relaxed_in": "r²SCAN+rVV10", "starting_structure": "a measured one from the Crystallography Open Database"}, "ground_state": {"method": "r²SCAN+rVV10", "program": "dft", "energy_above_hull_meV_per_atom": 156, "magnetic_order": "none"}, "notes_on_the_results": {"notes": ["The remaining notes are on the crystal's structure and ground state.", "Its volume ends 7% smaller than in the measured structure from which it began. The calculation leaves out thermal and zero-point expansion."], "on_the_method": {"known_error": "We have no test on crystals of molecules or on bands as narrow as its electrons' and holes', whose masses depend strongly on the functional, and whose real carriers often hop as small polarons."}}, "run_times": {"this_property": ["r²SCAN+rVV10 single point with band energies, 6 runs (68 atoms, 16 k-points): from 10 s (bands at 1 k-point) to 1.9 min (bands at 320 k-points) on 16 vCPUs, summing to 5.6 min.", "BoltzTraP2, band interpolation and Boltzmann transport (68 atoms, 6 bands, 221 irreducible k-points): 4 s on 4 vCPUs (AMD EPYC).", "Together these used 90 vCPU-minutes."]}}